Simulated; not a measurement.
{"formula": "ZnO", "space_group": "I4/m", "property": "Bader charges", "method": {"name": "r²SCAN, with Bader's analysis of the density", "program": "our DFT code", "known_error": "In our tests on over 100 crystals, our DFT code's and VASP's mean charges of an element differed by 0.01 e in the median, and by about 0.3 e at most, in perchlorates, where our DFT code's match a calculation with all the electrons."}, "notes": ["A Bader charge is not an oxidation state: in a salt it's usually smaller, and in an alloy it also counts how the atoms share the space.", "Our own script averages the atoms' charges, and gives any maximum of the density on a bond between two like atoms of a non-metal or metalloid to those atoms.", "The remaining notes are on the crystal's structure and ground state.", "The gap of an oxide of Zn, Cd, In or tetravalent Sn in r²SCAN is often half the real one."], "caution": "The crystal's structure or ground state is in some doubt; see the notes after the results.", "structure": {"cell": {"a": 8.197, "c": 3.338}, "sites": [["Zn", "8h", 0.1158, 0.2912, 0], ["O", "8h", 0.1156, 0.7121, 0]], "relaxed_in": "r²SCAN", "starting_structure": "a calculated one from the Alexandria database"}, "values": {"mean_charges_e": {"Zn": 1.29, "O": -1.29}, "mean_basin_volumes_Å3": {"Zn": 11.9, "O": 15.0}}, "ground_state": {"method": "r²SCAN", "program": "our DFT code", "energy_above_hull_meV_per_atom": 116, "magnetic_order": "none"}, "notes_on_the_results": {"notes": ["The basins leave out 4% of the cell, where the density is under 0.001 electrons per bohr³.", "The remaining notes are on the crystal's structure and ground state.", "The crystal lies 116 meV per atom above another structure of this formula, a measured one (COD 2300450) in space group P6_3mc."]}, "run_times": {"this_property": ["Our DFT code, r²SCAN single point with Bader charges (8 atoms, 375 k-points): 18 s on 4 vCPUs (Intel Xeon)."]}}